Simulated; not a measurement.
{"formula": "Y5ScP6", "space_group": "C2/m", "property": "band gap", "method": {"name": "HSE06, without phonons or spin–orbit coupling", "program": "dft", "known_error": "In our tests HSE06 closed several narrow gaps, of up to 0.3 eV, and an optical one of 0.75 eV. A zero can also be false where the real crystal has a lower symmetry."}, "values": {"band_gap_eV": 0.0}, "structure": {"cell": {"a": 6.891, "b": 11.938, "c": 6.892, "beta": 109.49}, "sites": [["Y", "2a", 0, 0, 0], ["Y", "4g", 0, 0.3322, 0], ["Y", "4h", 0, 0.1663, 0.5], ["Sc", "2d", 0, 0.5, 0.5], ["P", "4i", 0.2565, 0, 0.7455], ["P", "8j", 0.2444, 0.3372, 0.7449]], "relaxed_in": "r²SCAN", "starting_structure": "a calculated one from the Alexandria database"}, "ground_state": {"method": "r²SCAN", "program": "dft", "energy_above_hull_meV_per_atom": 17, "band_gap_eV": 0.0, "magnetic_order": "none"}, "notes_on_the_results": {"notes": ["The valence and conduction bands overlap, by at least 0.46 eV."]}, "run_times": {"this_property": ["HSE06 single point with band energies (12 atoms, 4×4×4 k-mesh, bands at 3 k-points): 22 s on 16 vCPUs (AMD EPYC)."]}}